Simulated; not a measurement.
{"fragment": "I2", "formula": "I2", "face": "β-Mo₂N(001)", "about": "Part of a network of reactions for the thermal atomic layer deposition of Mo2N on itself. The slab was cut from the crystal at rev-vdW-DF2's lattice (a = 4.244, c = 7.987 Å), and is 10.3 Å thick, with its lowest 67% of atoms held and Mo and N outermost. In rev-vdW-DF2 it had the lowest surface energy of 12 endings with the film's own formula, of 8 low-index faces that aren't polar, each in its smallest cell. In rev-vdW-DF2's tests of this slab with Cl, CO and an adatom, a finer k-mesh than the energies' moved an energy of adsorption by up to 0.03 eV (1.3%), a wider cell (where the site was the same) by 0.01 eV (0.4%), and more held layers by 0.01 eV (0.6%), where the percentages are of those energies' mean size. In rev-vdW-DF2 3.5% of the bulk crystal's phonon modes are imaginary, down to 125i cm⁻¹, so it may distort, though this slab didn't. By that functional's static energies this ending would take up more N wherever the film is stable, so a lone fragment here binds to a face that would probably be partly covered. Vibrations are taken on a rigid slab, so by the reduced mass the stretch of a bond to one of its N, other than H's, can be a quarter or more too low. The film is taken to be this form of the crystal, though it may grow in another, or be amorphous.", "method": "Plane-wave PAW DFT. rev-vdW-DF2 made the structures and vibrations, from starts that learned potentials proposed, and r²SCAN+rVV10, optB88-vdW and RPBE are single points on those structures. optB88-vdW is close kin to rev-vdW-DF2, so their agreement shows little, and RPBE has no dispersion, so it binds large fragments too weakly. A star marks what is adsorbed. Each fragment is alone in its cell on a clean face, where a film that grows is crowded and rough. Energies are electronic, with no zero-point energy unless they say so. The slab is Mo72N36, with its lowest 72 atoms held, in a cell of 1.08 nm² by 25 Å, with a dipole correction. Its k-mesh is 2×2 shifted for structures and 3×3 shifted for energies, which are extrapolated from a Gaussian smearing of 0.2 eV. Each energy had a search for lower electronic states. rev-vdW-DF2's also tested for a magnet, and the other methods have spin only where it found one. Free molecules and solids were relaxed in rev-vdW-DF2 too, in cells and meshes of their own, and each method has one cutoff for them and the slab. Atoms count as bonded within 1.22 times the sum of their covalent radii plus 0.1 Å, and hollows of different stacking aren't told apart. Wavenumbers are with the slab held still, so by the reduced mass the stretch of a bond to one of its atoms is too low, by up to about half where that atom is much the lighter.", "search": "The learned potential PET-MAD relaxed 40 starts, which were made by docking it at random sites. Another learned potential relaxed 48 more starts. DFT relaxed 2 of the proposed structures.", "known_errors": ["Against 9 binding energies of H, O and small molecules on Ru, Rh and Ir, derived from measurements, the mean absolute error was 0.33 eV (29% of the mean size) in rev-vdW-DF2, 0.49 (43%) in r²SCAN+rVV10, 0.33 (29%) in optB88-vdW and 0.29 (25%) in RPBE. In rev-vdW-DF2, all of them were too strong. RPBE's error is mostly that of NH₃ and two alkanes, which it binds too weakly or not at all. In rev-vdW-DF2, 7 differences between them of over 0.2 eV (0.61 on average) were 25% off, and 100% had the right sign. So rev-vdW-DF2 missed our pass mark (0.2 eV and 25%, with differences under 50% off and 85% right in sign). Trends between faces are barely tested. No measured case had a halogen, a precursor or a large ligand, or was on Mo or a compound.", "A random 75 early fragments were searched again, about three times as hard and from another seed. In rev-vdW-DF2 that found a state over 0.1 eV lower (3% of a mean formation energy) in 6 of them, by at most 0.8 eV. The larger ones among them had had about 50 to 65 starts on PET-MAD, where later ones have 112."], "first_starts_that_became_something_else_on_PET-MAD": {"2 I*": 40}, "outcome": "No minimum was found in which it stays whole. In rev-vdW-DF2 the lowest of its starts relaxed to 2 I*.", "run_times": ["a search for a fragment's poses with the learned potential PET-MAD (110 atoms): 159 s on 16 vCPUs (AMD EPYC).", "relaxations with a learned potential, and not DFT (110 atoms): 7 s on one shared H100.", "rev-vdW-DF2 relaxation of a slab, 3 runs (108 to 110 atoms): 56 to 146 s each on 16 vCPUs (AMD EPYC).", "rev-vdW-DF2 single point on a slab, with a search for lower electronic states, 2 runs (108 atoms): 35 to 473 s each on 16 vCPUs (AMD EPYC, Intel Xeon).", "r²SCAN+rVV10 single point on a slab, with a search for lower electronic states (108 atoms): 332 s on 16 vCPUs (Intel Xeon).", "optB88-vdW single point on a slab, with a search for lower electronic states (108 atoms): 247 s on 16 vCPUs (Intel Xeon).", "RPBE single point on a slab, with a search for lower electronic states (108 atoms): 180 s on 16 vCPUs (Intel Xeon)."]}